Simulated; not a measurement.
{"formula": "Ca2VF8", "space_group": "C2/m", "property": "effective masses", "method": {"name": "r²SCAN+U without spin–orbit coupling or phonons, as the bare bands' conductivity masses, averaged over each edge's carriers at 300 K", "program": "The DFT code and BoltzTraP2 26.3.1"}, "notes": ["A carrier's mass is the harmonic mean over directions.", "The distance to the next band is the least at one k-point, among the states within 0.1 eV of the edge.", "A density-of-states mass is that of one band with both spins which would hold as many carriers.", "The moments are held in their order, which a real crystal may have lost at 300 K. Another order, even of nearly the same energy, can halve or double a heavy mass.", "Values are capped at 50 mₑ. A heavier mass is only rough, and the interpolation's noise can make it far too light.", "These masses can depend strongly on the U, and with the same U two codes differed by a quarter in one of our tests. Real carriers in such a crystal may hop as small polarons, which are left out.", "Coordinates of k are in the reciprocal axes of the conventional cell.", "The remaining notes are on the crystal's structure and ground state.", "In our tests on five chlorides and bromides, the gap in r²SCAN with a U was up to 1.5 eV too narrow. We have tested no fluoride, whose gap may be several eV too narrow.", "r²SCAN+U can choose the wrong magnetic order, or give one to a crystal that really has none.", "A U can give moments to a compound with one d electron that really has none, as it does the metal SrVO₃, and VO₂, whose ions really pair."], "caution": "Some of these results are doubtful; see the notes after them.", "structure": {"cell": {"a": 9.479, "b": 7.186, "c": 4.497, "beta": 109.93}, "sites": [["Ca", "4i", 0.3414, 0, 0.6389], ["V", "2a", 0, 0, 0], ["F", "4i", 0.1178, 0, 0.7677], ["F", "4i", 0.4075, 0, 0.1899], ["F", "8j", 0.1288, 0.1796, 0.2631]], "relaxed_in": "r²SCAN+U (U = 1 eV on V)", "starting_structure": "a guess, made by putting other elements into another crystal's structure, and relaxing or resizing it with learned potentials"}, "values": {"electron_mass_mₑ": 21, "electron_masses_by_direction_mₑ": {"at 2° from c": 12, "at 2° from the normal to the bc plane": 27, "along b": 40}, "electron_density_of_states_mass_mₑ": 11, "effective_density_of_conduction_states_at_300_K_per_cm3": 9.2e+20, "conduction_bottom_at": "zone-boundary point k = (0, 0, 0.5)", "distance_to_the_next_conduction_band_of_its_spin_eV": 0.0, "distance_to_the_conduction_bottom_of_the_other_spin_eV": 0.74, "hole_mass_mₑ": "over 50", "hole_masses_by_direction_mₑ": {"along b": 31, "at 28° from [101]": "over 50", "at 13° from [10−1]": "over 50"}, "hole_density_of_states_mass_mₑ": 26, "effective_density_of_valence_states_at_300_K_per_cm3": 3.3e+21, "valence_top_at": "near k = (0.76, 0.46, −0.35)", "distance_to_the_next_valence_band_of_its_spin_eV": 1.48, "distance_to_the_valence_top_of_the_other_spin_eV": 1.51}, "ground_state": {"method": "r²SCAN+U", "program": "dft", "energy_above_hull_meV_per_atom": 0, "magnetic_order": "ferromagnetic", "kind_of_order_is_decided_in_this_method": false}, "notes_on_the_results": {"notes": ["Holes, whose edge lies at a point near k = (0.76, 0.46, −0.35): 31.0 mₑ along b, 230 at 28° from [101] and 1100 at 13° from [10−1], with a harmonic mean of 80. Their density-of-states mass, that of one band with both spins which would hold as many carriers as all their valleys do, is 25.9 mₑ. At the edge's own wavevector, the next band of its spin lies 1.66 eV lower. Among the states within 0.1 eV of the edge, that vertical distance falls to about 1.48 eV. The other spin's edge lies about 1.51 eV lower.", "The gap of these bands, 1.73 eV, is well under HSE06's, 3.66, but HSE06 can overstate the gaps of such compounds, so either may be the nearer.", "The remaining notes are on the crystal's structure and ground state.", "The magnetic order is undecided, since the lowest states are too close to rank with confidence."], "on_the_method": {"known_error": "We have no test on magnets or on bands as narrow as its electrons' and holes', whose masses depend strongly on the functional and the U, and whose real carriers often hop as small polarons."}}, "run_times": {"this_property": ["r²SCAN+U single point with band energies, 5 runs (11 atoms, 288 k-points, spin-polarised): from 10 s (bands at 1 k-point) to 28 s (bands at 320 k-points) on 16 vCPUs (AMD EPYC), summing to 91 s.", "BoltzTraP2, band interpolation and Boltzmann transport (11 atoms, 3 bands, 189 irreducible k-points): 5 s on 4 vCPUs (AMD EPYC).", "Together these used 25 vCPU-minutes."]}}